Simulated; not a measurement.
{"formula": "Y4Si3", "space_group": "I-43d", "property": "surface energy and work function", "of": {"face": "(1 1 0)", "terminations": ["Si, with YSi at 0.76 Å beneath it as cut", "YSi, with 2 Y at 0.80 Å beneath it as cut"]}, "method": {"name": "r²SCAN on a slab", "program": "dft", "known_error": "In our r²SCAN tests, work functions were 0.2 eV too low on average and up to 0.7 (37 faces of 16 crystals), and five elements' mean surface energies within 21% of measurement; compounds' are untested."}, "notes": ["The surface stress is rough: in our test on one face of a metal, it went from 0.8 to 1.9 N/m with the mesh and the thickness.", "The cut breaks 21.9 Y–Si (2.88 to 3.22 Å) and 7.3 Y–Y (3.44 Å) bonds per nm², for the two new faces together.", "The slab's two sides differ, so its energy and stress are their means, and any pair of numbers is in the order of the terminations.", "The slab is bare and stoichiometric. A learned potential (PET-OMat) chose its cut and starting positions, from which r²SCAN relaxed it, with its middle held. A reconstruction may have been missed, and no other thickness was tried."], "structure": {"cell": {"a": 8.795}, "sites": [["Y", "16c", 0.0658, 0.0658, 0.0658], ["Si", "12a", 0.375, 0, 0.25]], "relaxed_in": "r²SCAN", "starting_structure": "a calculated one, made by putting other elements into a structure from the Materials Project or the Crystallography Open Database and relaxing it with the learned potential PET-OMat", "slab": {"atoms": 28, "thickness_A": 12.4, "surface_cell": {"a": 7.62, "b": 7.62, "gamma": 109.5}}}, "values": {"mean_surface_energy_J_per_m2": 1.49, "work_function_eV": [4.12, 3.32], "mean_tensile_surface_stress_averaged_over_directions_N_per_m": 0.3, "outer_atoms_move_out_from_slab_middle_A": [{"Si": -0.28}, {"Si": -0.15, "Y": -0.12}]}, "ground_state": {"method": "r²SCAN", "program": "dft", "energy_above_hull_meV_per_atom": 6, "magnetic_order": "none"}, "notes_on_the_results": {"notes": ["Another cut of this face gives 1.47 J/m², as the mean of its two sides."]}, "run_times": {"this_property": ["The learned potential PET-OMat, first guess at the structure, which DFT may not use (14 atoms): 10 s on 4 vCPUs (AMD EPYC).", "The learned potential PET-OMat, screening and relaxations of candidate slabs, 3 runs (at most 112 atoms): from 55 s to 2.4 min (both of those: 1 face) on 16 vCPUs, summing to 5.6 min.", "r²SCAN relaxation in a fixed cell, 5 runs (cell with vacuum): from 46 s (28 atoms, 25 k-points, 4 steps) to 2.7 min (84 atoms, 9 k-points, 5 steps) on 16 vCPUs (AMD EPYC), summing to 7.3 min.", "r²SCAN single point, 8 runs: from 32 s (14 atoms, 704 k-points) to 2.2 min (84 atoms, 20 k-points, cell with vacuum) on 16 vCPUs (AMD EPYC), summing to 12 min.", "r²SCAN single point, 2 runs: 57 s (14 atoms, 760 k-points) and 1.8 min (42 atoms, 49 k-points, cell with vacuum) on 16 vCPUs.", "r²SCAN single point (14 atoms, 735 k-points): 2.4 min on 4 vCPUs (Intel Xeon 6975P-C).", "r²SCAN single point (42 atoms, 49 k-points, cell with vacuum): 6 s on one H100 GPU.", "r²SCAN relaxation in a fixed cell (42 atoms, 25 k-points, cell with vacuum, 4 steps): 5 s on one H100 GPU.", "r²SCAN relaxation in a fixed cell (42 atoms, 25 k-points, cell with vacuum, 5 steps): 73 s on 16 vCPUs (AMD EPYC).", "r²SCAN single point with band energies (42 atoms, 49 k-points, bands at 16 k-points, cell with vacuum): 65 s on 16 vCPUs (AMD EPYC).", "Together these used 8.0 vCPU-hours and 11 s of an H100.", "These runs were for 7 cuts of its faces together."]}}